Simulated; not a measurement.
{"formula": "CeRhAs", "space_group": "Pnma", "property": "relaxed structure and ground state", "method": {"name": "PBEsol", "program": "dft", "in_general": "The crystal is relaxed with density functional theory in a plane-wave PAW code, using PBEsol, a GGA functional, with spin. DFT starts from a learned potential's guess (PET-MAD or PET-OMat) where that lies near the starting structure, and from the starting structure too where the guess goes far. A few collinear magnetic orders are tried wherever a moment survives, and the relaxation keeps the starting symmetry unless such an order lowers it. All this is at 0 K, for perfectly ordered crystals, without zero-point energy, spin–orbit coupling, a Hubbard U or long-range dispersion forces."}, "notes": ["Ce's 4f electrons are in the valence. Functionals often place such levels poorly, and we haven't tested PBEsol on them."], "structure": {"cell": {"a": 7.326, "b": 4.337, "c": 7.26}, "sites": [["Ce", "4c", -0.0102, 0.25, 0.2212], ["Rh", "4c", 0.2408, 0.25, 0.5718], ["As", "4c", 0.2913, 0.25, 0.9101]], "relaxed_in": "PBEsol", "starting_structure": "a measured one from the Crystallography Open Database", "before_relaxation": {"space_group": "Pnma", "cell": {"a": 7.535, "b": 4.308, "c": 7.365}, "sites": [["Ce", "4c", 0.0018, 0.25, 0.2278], ["Rh", "4c", 0.2212, 0.25, 0.5758], ["As", "4c", 0.2639, 0.25, 0.9125]]}}, "values": {"volume_Å3_per_atom": 19.22, "density_g_per_cm3": 9.15, "formation_energy_eV_per_atom": -1.115, "band_gap_eV": 0.0, "magnetic_order": "none"}, "measured": ["Measured at an unlisted temperature: a = 7.535 Å, b = 4.308 Å and c = 7.365 Å (Journal of Alloys and Compounds 313, 5, 2000; COD 1521878). The relaxed volume is 3.5% smaller. In the measured cell, the relaxed fractional coordinates put every atom within 0.21 Å of its measured place. One As atom's nearest Ce in the measured crystal lies at 3.05 Å, and in the relaxed one those two lie 3.16 Å apart. Either the calculation or the measurement may be at fault, since published coordinates are often much less sure than the cell."], "notes_on_the_results": {"notes": ["Relaxed CeRhAs: space group Pnma, 12 atoms in the primitive cell, 19.22 Å³ per atom, 9.15 g/cm³", "Neighbours: Ce has 6 Rh (1 at 2.80, 4 at 3.13 and 1 at 3.14 Å), 6 As at 3.03 to 3.16 Å and 4 Ce (2 at 3.69 and 2 at 3.88 Å). Rh has 4 As (3 at 2.48 and 1 at 3.30 Å) and 6 Ce (1 at 2.80, 4 at 3.13 and 1 at 3.14 Å). As has 4 Rh (3 at 2.48 and 1 at 3.30 Å) and 6 Ce at 3.03 to 3.16 Å.", "DFT ends in this structure both from the starting structure and from a learned potential's guess.", "Formation energy: −1.115 eV per atom, from fcc Ce (space group Fm-3m), fcc Rh (space group Fm-3m) and grey As (space group R-3m).", "Magnetism: no moments. No lower state came from starting with parallel spins.", "Band gap (PBEsol): none, or under 0.05 eV, as the valence and conduction bands touch or nearly do. The density of states at the Fermi level, averaged over about 0.1 eV, is 0.22 per eV per atom."]}, "run_times": {"this_calculation": ["PBEsol single point, 6 runs (12 atoms): from 7 s (144 k-points, light settings) to 2.2 min (144 k-points, spin-polarised, light settings) on 4 vCPUs, summing to 6.8 min.", "PBEsol relaxation (12 atoms, 160 k-points, 9 steps): 61 s on 16 vCPUs (Intel Xeon).", "PBEsol relaxation (12 atoms, 60 k-points, 9 steps): 1.8 min on 4 vCPUs (Intel Xeon).", "PBEsol single point with band energies, 2 runs (12 atoms, 192 k-points): 13 s (bands at 190 k-points) and 36 s (bands at 526 k-points) on 16 vCPUs (AMD EPYC).", "PBEsol single point with band energies (12 atoms, 192 k-points, bands at 11 k-points): 36 s on 4 vCPUs (Intel Xeon).", "Together these used 66 vCPU-minutes."]}}